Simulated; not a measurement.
{"formula": "RaF2", "space_group": "Fm-3m", "property": "Seebeck coefficient against doping and temperature", "of": {"carriers": "holes"}, "method": {"name": "Boltzmann equation at a constant relaxation time, on HSE06's bands with spin–orbit coupling, as our own script fitted them to its levels and r²SCAN's", "program": "The DFT code and BoltzTraP2 26.3.1", "known_error": "In our only tests with gaps over 1 eV in r²SCAN, on three oxides and TiCoSb, whose gaps reach 2.2 eV, it fell short of all 14 measured coefficients, typically by a third."}, "notes": ["BoltzTraP2 interpolated the bands from 52 k-points that symmetry leaves distinct, and misses further points near the edges by about 1 meV.", "Each mass is that of one parabolic band with as many holes and the same conductivity or Seebeck coefficient.", "While one sign of carrier conducts, the coefficient depends on how the relaxation time changes with energy, and not on its length. The second set of values has scattering in proportion to the density of states, which in doped crystals missed measurements by more, nearly always falling short, and sometimes had the wrong sign.", "Doping only moves the Fermi level in the static crystal's bands, which is crude at 10²¹ per cm³. Phonon drag and polarons are left out, and whether the crystal can be so doped or so heated isn't calculated.", "The remaining notes are on the crystal's structure and ground state.", "Nearly all the compounds of Ra from which the hull is built are copies of like elements' compounds, so a missing competing phase is likelier than usual.", "The gap of a halide in r²SCAN is typically 25 to 35% too narrow, by our tests.", "With spin–orbit coupling a gap in r²SCAN is usually too narrow, so it needn't be nearer the real one than the gap without."], "caution": "Some of these results are doubtful; see the notes after them.", "values": {"net_doping_per_cm3": [1e+18, 1e+19, 1e+20, 1e+21], "seebeck_coefficient_microvolt_per_K": {"300 K": [771, 572, 376, 191], "600 K": [855, 657, 459, 262], "900 K": [890, 692, 493, 295]}, "seebeck_coefficient_with_scattering_by_density_of_states_microvolt_per_K": {"300 K": [696, 498, 301, 117], "600 K": [800, 602, 404, 210], "900 K": [856, 658, 460, 264]}, "conductivity_over_relaxation_time_1e18_per_ohm_m_s": {"300 K": [0.0064, 0.064, 0.63, 5.7], "600 K": [0.0037, 0.036, 0.36, 3.4], "900 K": [0.0025, 0.025, 0.25, 2.4]}, "fermi_level_below_the_valence_band_top_eV": {"300 K": [-0.17, -0.11, -0.05, 0.02], "600 K": [-0.41, -0.29, -0.17, -0.05], "900 K": [-0.67, -0.49, -0.31, -0.13]}, "conductivity_mass_in_electron_masses": {"300 K": [4.4, 4.4, 4.5, 4.9], "600 K": [7.7, 7.7, 7.8, 8.2], "900 K": [11, 11, 11, 12]}, "seebeck_mass_in_electron_masses": {"300 K": [8.6, 8.6, 8.6, 8.9], "600 K": [8.2, 8.2, 8.2, 8.1], "900 K": [7.2, 7.2, 7.2, 7.0]}, "highest_power_factor_over_relaxation_time_1e10_W_per_m_K2_s": {"300 K": 21, "600 K": 24, "900 K": 21}, "doping_at_that_power_factor_per_cm3": {"300 K": 1e+21, "600 K": 1e+21, "900 K": 1e+21}, "seebeck_coefficient_at_that_power_factor_microvolt_per_K": {"300 K": 191, "600 K": 262, "900 K": 295}, "gap_of_these_bands_eV": 7.6}, "structure": {"cell": {"a": 6.391}, "sites": [["Ra", "4a", 0, 0, 0], ["F", "8c", 0.25, 0.25, 0.25]], "relaxed_in": "r²SCAN", "starting_structure": "a measured one from the Crystallography Open Database"}, "ground_state": {"method": "r²SCAN", "program": "dft", "energy_above_hull_meV_per_atom": 0, "magnetic_order": "none"}, "notes_on_the_results": {"notes": ["The bands are r²SCAN's, corrected by a fit to HSE06's own levels at 52 k-points. Near the edges the fit misses a point that is left out of it by about 2 meV, on average.", "The bands have a gap of 7.60 eV, against a gap of 6.42 eV in r²SCAN with spin–orbit coupling.", "Within 0.3 eV of their top, the valence bands have maxima at X (3 valleys). Valleys with a barrier of under 15 meV between them count as one.", "The highest power factor is sought among the dopings of 10¹⁷ to 10²¹ per cm³ that give the coefficient the carriers' own sign, and leave the Fermi level within 0.5 eV of the gap. At 300, 600 and 900 K it is still rising at one of those limits."]}, "run_times": {"this_property": ["r²SCAN+SOC single point with band energies, 4 runs (3 atoms, 5×5×5 k-mesh): from 9 s (bands at 10 k-points) to 20 s (bands at 49 k-points) on 4 vCPUs (Intel Xeon), summing to 61 s.", "Gaussian-process model of a hybrid's correction to the bands, 3 runs: 1 to 2 s each on 4 vCPUs (AMD EPYC), summing to 4 s.", "HSE06+SOC single point with band energies, 2 runs (3 atoms, 4×4×4 k-mesh, light settings): 8.8 min (bands at 16 k-points) and 12 min (bands at 28 k-points) on 16 vCPUs (AMD EPYC).", "BoltzTraP2, band interpolation and Boltzmann transport (3 atoms, 6 bands, 52 irreducible k-points): 7 s on 4 vCPUs (AMD EPYC).", "BoltzTraP2, band interpolation and search for valleys (3 atoms, 6 bands, 52 irreducible k-points): 3 s on 4 vCPUs (AMD EPYC).", "Together these used 5.7 vCPU-hours."]}}